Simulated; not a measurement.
{"formula": "LiTl(NO3)2", "space_group": "C2/c", "property": "effective masses", "method": {"name": "r²SCAN without spin–orbit coupling or phonons, as the bare bands' conductivity masses, averaged over each edge's carriers at 300 K", "program": "The DFT code and BoltzTraP2 26.3.1"}, "notes": ["A carrier's mass is the harmonic mean over directions.", "The distance to the next band is the least at one k-point, among the states within 0.1 eV of the edge.", "Spin–orbit coupling on its heavy atoms can change the masses markedly.", "Coordinates of k are in the reciprocal axes of the conventional cell.", "The remaining notes are on the crystal's structure and ground state.", "The gap in r²SCAN is typically 20 to 30% too narrow, by our tests."], "caution": "Some of these results are doubtful; see the notes after them.", "values": {"electron_mass_mₑ": 4.1, "electron_masses_by_direction_mₑ": {"along b": 3.0, "normal to the bc plane": 3.4, "along c": 10}, "electron_density_of_states_mass_mₑ": 4.3, "effective_density_of_conduction_states_at_300_K_per_cm3": 2.2e+20, "conduction_bottom_at": "Γ", "distance_to_the_next_conduction_band_eV": 0.02, "hole_mass_mₑ": 4.7, "hole_masses_by_direction_mₑ": {"at 24° from the normal to the ab plane": 2.7, "at 6° from [10−1]": 7.1, "along b": 7.5}, "hole_density_of_states_mass_mₑ": 6.9, "effective_density_of_valence_states_at_300_K_per_cm3": 4.5e+20, "valence_top_at": "zone-boundary point k = (0.5, 0.5, 0)", "distance_to_the_next_valence_band_eV": 0.05}, "structure": {"cell": {"a": 8.692, "b": 9.993, "c": 6.346, "beta": 107.87}, "sites": [["Li", "4e", 0, 0.1206, 0.25], ["Tl", "4e", 0, 0.5994, 0.25], ["N", "8f", 0.1995, 0.1182, 0.7236], ["O", "8f", 0.0814, 0.1679, 0.5771], ["O", "8f", 0.178, 0.3128, 0.1896], ["O", "8f", 0.194, 0.0007, 0.2843]], "relaxed_in": "r²SCAN", "starting_structure": "a calculated one from the Alexandria database"}, "ground_state": {"method": "r²SCAN", "program": "dft", "energy_above_hull_meV_per_atom": 20, "magnetic_order": "none"}, "notes_on_the_results": {"notes": ["HSE06 puts the valence top at Γ, so the holes' masses may differ from these."], "on_the_method": {"known_error": "We have no test on bands as narrow as its electrons' and holes', whose masses depend strongly on the functional, and whose real carriers often hop as small polarons."}}, "run_times": {"this_property": ["r²SCAN single point with band energies, 5 runs (20 atoms, 40 k-points): from 6 s (bands at 63 k-points) to 23 s (bands at 224 k-points) on 16 vCPUs, summing to 79 s.", "BoltzTraP2, band interpolation and Boltzmann transport (20 atoms, 8 bands, 539 irreducible k-points): 5 s on 4 vCPUs (AMD EPYC).", "Together these used 21 vCPU-minutes."]}}